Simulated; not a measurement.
{"material": "F-43m BN(110) on Fm-3m CoSi₂(110)", "what": "A dielectric film's permittivity, and the inverse capacitance of its ideal interface, calculated in r²SCAN+rVV10", "check_against_measurements": "The interface capacitance from this method failed its check against measurements, so it is only an ideal, abrupt interface's and shouldn't be taken for a real device's. On six measured capacitors it did worse than guessing, being about 60 m²/F too low for two of amorphous Al₂O₃, for which sapphire stood in, and from 7 too low to 9 too high for the others. The permittivities were far better than guessing, but also missed the bars that were set beforehand: the static one through a few crystals with soft modes, and the electronic one narrowly.", "cell": {"method": "Both lattices are from r²SCAN+rVV10 in VASP, and the electrode is strained to fit the film. This is the pair's smallest fit, whose faces needn't be those that would grow. The learned potential PET-MAD, with D3's dispersion, relaxed 32 placings and chose the endings and how the two lie. r²SCAN+rVV10 in our DFT code then relaxed the stack to 0.01 eV/Å, within any symmetry that it nearly had, and with the electrode's last 3 Å held where that potential left it. The DFT runs have no spin. It wasn't searched for unstable modes, and nothing tests whether the two would react.", "film": {"bulk_lattice_lengths_A": [3.611, 3.611, 3.611], "atoms": 68, "thickness_between_outer_atoms_A": 20.4, "plane_at_the_interface_before_relaxing": "2 B and 2 N"}, "electrode": {"bulk_lattice_lengths_A": [5.308, 5.308, 5.308], "atoms": 18, "thickness_between_outer_atoms_A": 9.8, "plane_at_the_interface_before_relaxing": "1 Co and 2 Si", "strain_in_the_plane": "−3.8% and −3.8%"}, "shortest_distance_across": "1.88 Å, from the electrode's Co to the film's N"}, "definitions": "The permittivity is along the film's normal. For a film of thickness t, 1/C per area is t/(ε ε₀) plus this one interface's inverse capacitance, and a capacitor's other interface adds its own. t counts from where the film would begin if all its atoms had the density of its middle, and each Å by which that plane is moved into the film adds 11.29/ε m²/F. A negative value only means that the film acts thinner than t. The added oxide thickness is the same quantity in Å of SiO₂. The electrode's imperfect screening is included. A small part of that, the Fermi level's rise within its bands, was worked out from its levels outside the program. Here t counts from 1.08 Å above the electrode's highest atom. Our DFT code's own output counts t from the input's dielectric_boundary, midway between the two sides, and lacks that small part, so it prints another value.", "with_relaxed_ions": {"method": "r²SCAN+rVV10, on 7×5 k-points with 0.15 eV of Gaussian smearing. A charged sheet over the film draws in 3×10¹² electrons per cm², and the values come from a straight line through the potential's change in the film. The ions relax in its field, at 0 K, with the film free along its normal and in shear but clamped in its plane. Constant forces cancel those that the first relaxation left.", "program": "Our DFT code (PAW, 500 eV)", "known_error": "The permittivity was a median of 4% from measurements at room temperature, on 39 crystals, but four of the five measured above 30 came out 18 to 110% too high. The inverse capacitance failed its check, and in trials on about 40 stacks a thicker film, a tighter relaxation or an electrode's finer k-mesh moved it by up to 0.8 m²/F, but for one that then fell into another structure.", "errors_from_the_lines_bend_and_any_leak_alone": {"permittivity": 0.03, "inverse_capacitance_m2_per_F": 0.08}, "static_permittivity": 7.13, "inverse_interface_capacitance_m2_per_F": -1.3, "added_oxide_thickness_A": -0.4}, "with_frozen_ions": {"method": "r²SCAN+rVV10, on 7×5 k-points with 0.15 eV of Gaussian smearing. A charged sheet over the film draws in 3×10¹² electrons per cm², and the values come from a straight line through the potential's change in the film. The ions are frozen.", "program": "Our DFT code (PAW, 500 eV)", "known_error": "The permittivity was 5% too high on average, against 36 measured crystals. This inverse capacitance wasn't compared with measurements. A k-mesh twice as fine moved it by up to 0.3 m²/F on ten electrodes. VASP repeated it within 0.5 on five of the six stacks that had a value in both codes.", "errors_from_the_lines_bend_and_any_leak_alone": {"permittivity": 0.02, "inverse_capacitance_m2_per_F": 0.1}, "electronic_permittivity": 4.48, "inverse_interface_capacitance_m2_per_F": -1.4, "added_oxide_thickness_A": -0.5}, "bulk_crystal": {"method": "The dielectric response of the film's bulk crystal in r²SCAN+rVV10, along the film's normal, at 0 K and in a fixed cell", "program": "our DFT code", "known_error": "Against measurements, the electronic value was 5% too high on average (41 crystals). The static one was a median of 5% off (43), but up to 60% too high where a mode is soft, and over three times too high in rutile.", "pressure_at_this_lattice_GPa": -1.2, "static_permittivity": 6.94, "electronic_permittivity": 4.47}, "structure": {"about": "As relaxed above. The first 68 atoms are the film's.", "cell_in_the_plane_A": [[0.0, 3.611], [-5.106, 0.0]], "symbols": "B N B N B N B N B N B N B N B N B N B N B N B N B N B N B N B N B N B N B N B N B N B N B N B N B N B N B N B N B N B N B N B N B N B N Co Si Si Co Si Si Co Si Si Co Si Si Co Si Si Co Si Si", "positions_A": "-2.55 3.30 37.72; -1.27 2.63 37.93; -1.27 1.67 36.71; -2.55 0.79 36.69; -2.55 3.48 35.37; -1.27 2.58 35.38; -1.27 1.68 34.11; -2.55 0.78 34.11; -2.55 3.48 32.83; -1.27 2.58 32.83; -1.27 1.68 31.55; -2.55 0.77 31.55; -2.55 3.48 30.28; -1.27 2.58 30.28; -1.27 1.68 29.00; -2.55 0.77 29.00; -2.55 -0.13 27.73; -1.27 2.58 27.73; -1.27 1.68 26.45; -2.55 0.77 26.45; -2.55 3.48 25.18; -1.27 2.58 25.18; -1.27 1.68 23.91; -2.55 0.77 23.91; -2.55 -0.13 22.63; -1.27 2.58 22.63; -1.27 1.68 21.36; -2.55 0.78 21.35; -2.55 3.48 20.08; -1.27 2.58 20.09; -1.27 1.65 18.80; -2.56 0.79 18.79; -2.56 3.41 17.60; -1.27 2.63 17.65; 0.00 3.30 37.72; -3.83 2.63 37.93; -3.83 1.67 36.71; 0.00 0.79 36.69; -5.10 3.48 35.37; -3.83 2.58 35.38; -3.83 1.68 34.11; -5.10 0.78 34.11; 0.00 3.48 32.83; -3.83 2.58 32.83; -3.83 1.68 31.55; -5.10 0.77 31.55; -5.10 3.48 30.28; -3.83 2.58 30.28; -3.83 1.68 29.00; 0.00 0.77 29.00; -5.10 -0.13 27.73; -3.83 2.58 27.73; -3.83 1.68 26.45; -5.10 0.77 26.45; 0.00 3.48 25.18; -3.83 2.58 25.18; -3.83 1.68 23.91; -5.10 0.77 23.91; -5.10 -0.13 22.63; -3.83 2.58 22.63; -3.83 1.68 21.36; 0.00 0.78 21.35; -5.10 3.48 20.08; -3.83 2.58 20.09; -3.83 1.68 18.79; -5.10 0.79 18.79; -5.10 3.41 17.60; -3.83 2.59 17.56; -3.83 1.26 6.00; -2.48 3.07 6.04; -0.07 3.07 6.04; -1.27 3.06 8.01; -5.06 1.26 7.90; -2.59 1.26 7.90; -3.83 1.25 9.85; -2.51 3.06 9.91; -0.04 3.06 9.91; -1.27 3.06 11.85; -5.05 1.25 11.80; -2.60 1.25 11.80; -3.83 1.26 13.78; -2.49 3.06 13.74; -0.05 3.06 13.74; -1.27 3.04 15.82; -5.07 1.23 15.60; -2.58 1.23 15.60"}, "run_times": ["structure search with the learned potential PET-MAD and D3 (86 atoms): 205 s on 16 vCPUs (AMD EPYC).", "r²SCAN+rVV10 relaxation of the stack in our DFT code (86 atoms): 93 s on 16 vCPUs (AMD EPYC).", "r²SCAN+rVV10 gating of the stack with frozen ions in our DFT code (86 atoms): 130 s on 16 vCPUs (AMD EPYC).", "r²SCAN+rVV10 gating of the stack with relaxed ions in our DFT code (86 atoms): 568 s on 16 vCPUs (AMD EPYC).", "r²SCAN+rVV10 dielectric response of the bulk crystal in our DFT code (2 atoms): 13 s on 16 vCPUs (AMD EPYC)."]}